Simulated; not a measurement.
{"material": "amorphous Si₆₅N₃₅ at 2.403 g/cm³", "family": "covalent amorphous films", "design": {"base": "Si", "second": "N", "second_percent": 35, "third": null, "third_percent": 0, "fourth": null, "fourth_percent": 0, "packing": 90}, "nominal_atomic_percent": {"N": 35.0, "Si": 65.0}, "method": "One cell of this glass, which learned potentials quenched from the melt and DFT then relaxed. One cell's values scatter about the glass's. Springs hindered gas molecules from forming while it was hot, and where there is Si they also hinder any O from bonding to C or H. The density is an input. So fast a quench leaves far more dangling bonds than a real film has, and the composition may really crystallise or unmix. VASP then calculated the cells in r²SCAN+rVV10 at one k-point, without spin. A learned potential proposes how the ions follow a strain or a field, and directions in which it slides are pinned. That can leave one cell's modulus a fifth too high. The moduli are Voigt's averages, an upper bound. Neighbours are counted within 0.4 Å of the sum of their covalent radii but not across four-membered rings, and their means are over the atoms other than hydrogen. The mean bond length averages each kind of bond's median, and leaves out bonds to hydrogen. The formation energy is from the elements' crystals and molecules, with no correction. The electrons' responses are plain r²SCAN's. The spectrum is of independent electrons on a finer mesh, with the empty bands raised by HSE06's shift. The index is at 633 nm, from ε∞ in a finite field, with that spectrum's dispersion.", "check_against_measurements": {"summary": "Against measurements on deposited films, at their measured densities, this method's mean error, and its root-mean-square error in a change, were: Young's modulus 15% high and 31% (9 cases, and 4 with no value); index 31% high and 76% (10 cases, and 7 with no value); dielectric constant κ 4% low and 23% (13 cases, and 1 with no value). Over amorphous materials of all sorts, they were 1% high and 2% for 50 bond lengths, and 1% high and 13% for 53 coordination numbers. The index did no better than predicting no change. No formation energy or thermal conductivity was compared.", "properties": {"Young's modulus": {"bar": "missed, with an error in a change of 31%, against a bar of 22% and 143% for predicting no change", "least_change_taken_as_resolved": "37%"}, "dielectric constant κ": {"bar": "missed, with an error in a change of 23%, against a bar of 15% and 40% for predicting no change", "least_change_taken_as_resolved": "27%"}, "mean bond length": {"bar": "missed, with an error in a change of 2.7% among films, against a bar of 2% and 22% for predicting no change", "least_change_taken_as_resolved": "4%"}, "mean coordination number": {"bar": "missed, with an error in a change of 13% (15% among films), against a bar of 10% and 69% for predicting no change", "least_change_taken_as_resolved": "17%"}}, "failed": {"refractive index": "an error in a change of 76%, against a bar of 3.5% and 18% for predicting no change"}}, "atoms_in_the_cell": {"N": 34, "Si": 64}, "density_g_per_cm3": 2.403, "youngs_modulus_gpa": 156.666, "mean_coordination": 3.592, "mean_bond_length_angstrom": 2.038, "formation_energy_ev_per_atom": -0.482, "pressure_gpa": -7.035, "static_dielectric_constant": 12.368, "refractive_index": 3.331, "bulk_modulus_gpa": 83.068, "shear_modulus_gpa": 66.067, "electronic_dielectric_constant": 8.78, "hse06_gap_between_levels_at_gamma_ev": 0.96, "failures": [], "structure_from_the_learned_potential": {"cubic_cell_side_angstrom": 11.625, "positions_angstrom": {"N": [[9.481, 5.505, 1.39], [0.036, 8.691, 4.832], [4.433, 4.57, 11.243], [1.369, 5.541, 11.26], [2.959, 5.4, 4.004], [7.703, 6.452, 6.013], [11.456, 3.426, 0.578], [4.483, 2.989, 3.009], [2.91, 8.215, 4.926], [6.954, 5.756, 11.488], [0.621, 5.879, 5.49], [6.759, 3.378, 1.381], [10.365, 5.183, 10.454], [1.129, 7.821, 7.187], [7.077, 4.271, 4.124], [3.684, 4.211, 8.534], [2.584, 4.51, 1.519], [11.09, 7.24, 9.35], [4.383, 8.059, 2.471], [8.792, 7.62, 11.281], [8.79, 9.268, 9.107], [5.37, 6.606, 4.566], [5.72, 4.648, 6.619], [5.525, 6.435, 8.834], [8.33, 6.22, 8.881], [1.104, 5.194, 8.366], [0.265, 4.96, 2.841], [9.95, 6.81, 3.827], [3.316, 6.134, 6.685], [7.424, 7.263, 2.381], [9.622, 9.388, 2.703], [5.141, 5.472, 2.076], [11.234, 9.89, 8.02], [10.009, 7.351, 6.673]], "Si": [[8.35, 8.067, 5.835], [1.644, 10.757, 0.51], [9.181, 1.444, 2.916], [11.426, 0.475, 3.564], [9.3, 10.798, 1.598], [7.008, 0.979, 3.953], [11.285, 9.591, 3.355], [0.94, 10.782, 7.135], [7.327, 10.892, 0.169], [9.583, 6.676, 10.011], [4.04, 11.291, 4.207], [2.044, 3.666, 8.167], [1.493, 8.964, 1.931], [3.774, 4.555, 2.736], [8.842, 5.932, 7.217], [3.663, 6.625, 5.04], [6.021, 1.255, 6.177], [0.501, 1.868, 0.036], [0.321, 5.729, 9.862], [3.416, 7.878, 0.955], [8.303, 2.648, 0.847], [2.219, 1.955, 9.822], [3.293, 9.099, 3.444], [7.795, 1.336, 10.6], [11.021, 7.113, 5.154], [8.819, 3.743, 4.204], [1.515, 8.875, 5.814], [6.255, 3.067, 3.063], [1.321, 4.83, 4.289], [4.566, 5.416, 7.69], [5.283, 11.219, 1.401], [5.899, 8.193, 8.942], [10.059, 10.515, 9.174], [1.57, 6.181, 7.007], [6.179, 10.465, 3.509], [5.671, 6.946, 2.861], [6.715, 3.259, 7.139], [8.146, 6.556, 0.886], [3.061, 5.559, 0.187], [6.641, 11.411, 7.927], [1.838, 2.78, 5.848], [6.856, 5.548, 9.679], [11.027, 11.273, 11.387], [11.235, 8.16, 7.917], [4.235, 3.393, 9.962], [9.05, 3.678, 6.569], [2.845, 0.109, 8.244], [1.58, 1.028, 1.924], [0.928, 4.614, 1.208], [5.838, 4.707, 0.675], [4.629, 10.315, 9.16], [8.826, 0.745, 8.602], [3.875, 1.352, 2.542], [10.382, 2.071, 7.537], [0.142, 1.08, 5.926], [3.621, 1.081, 6.13], [9.955, 4.238, 0.216], [6.52, 3.094, 9.467], [3.837, 10.058, 11.46], [7.751, 8.845, 10.485], [10.153, 5.319, 2.973], [8.699, 8.055, 3.422], [6.472, 5.468, 5.297], [7.601, 9.292, 7.727]]}}, "structure_relaxed_by_dft": {"cubic_cell_side_angstrom": 11.625, "positions_angstrom": {"N": [[9.471, 5.497, 1.398], [0.044, 8.702, 4.83], [4.424, 4.567, 11.24], [1.363, 5.528, 11.254], [2.94, 5.399, 4.007], [7.722, 6.428, 5.999], [11.452, 3.428, 0.582], [4.486, 3.001, 3.001], [2.898, 8.217, 4.93], [6.958, 5.748, 11.485], [0.604, 5.879, 5.493], [6.759, 3.386, 1.378], [10.363, 5.197, 10.471], [1.119, 7.81, 7.186], [7.072, 4.242, 4.13], [3.684, 4.197, 8.54], [2.586, 4.512, 1.512], [11.082, 7.235, 9.338], [4.356, 8.054, 2.473], [8.779, 7.625, 11.281], [8.788, 9.267, 9.094], [5.357, 6.59, 4.57], [5.716, 4.642, 6.623], [5.521, 6.42, 8.838], [8.33, 6.205, 8.883], [1.104, 5.185, 8.377], [0.258, 4.957, 2.842], [9.976, 6.839, 3.8], [3.306, 6.126, 6.688], [7.423, 7.255, 2.393], [9.62, 9.39, 2.697], [5.134, 5.485, 2.072], [11.249, 9.901, 8.025], [9.994, 7.369, 6.673]], "Si": [[8.347, 8.053, 5.83], [1.658, 10.772, 0.54], [9.164, 1.586, 2.969], [11.42, 0.465, 3.54], [9.327, 10.736, 1.55], [7.003, 0.965, 3.918], [11.305, 9.58, 3.337], [0.947, 10.793, 7.13], [7.316, 10.911, 0.168], [9.578, 6.682, 10.011], [4.024, 11.277, 4.185], [2.039, 3.659, 8.167], [1.459, 8.936, 1.903], [3.77, 4.569, 2.736], [8.854, 5.91, 7.218], [3.65, 6.623, 5.041], [6.055, 1.274, 6.143], [0.494, 1.873, 0.057], [0.314, 5.73, 9.864], [3.403, 7.875, 0.955], [8.3, 2.66, 0.836], [2.232, 1.934, 9.819], [3.257, 9.114, 3.437], [7.846, 1.338, 10.608], [11.022, 7.123, 5.154], [8.829, 3.778, 4.25], [1.516, 8.868, 5.833], [6.255, 3.06, 3.053], [1.306, 4.815, 4.302], [4.556, 5.403, 7.691], [5.268, 11.224, 1.416], [5.888, 8.179, 8.917], [10.054, 10.518, 9.169], [1.557, 6.167, 7.007], [6.164, 10.447, 3.502], [5.657, 6.955, 2.868], [6.729, 3.259, 7.138], [8.144, 6.552, 0.891], [3.059, 5.551, 0.184], [6.7, 11.419, 7.889], [1.836, 2.764, 5.854], [6.862, 5.538, 9.688], [11.045, 11.263, 11.393], [11.227, 8.166, 7.911], [4.238, 3.367, 9.97], [9.068, 3.675, 6.605], [2.862, 0.101, 8.225], [1.59, 1.048, 1.939], [0.927, 4.618, 1.212], [5.831, 4.707, 0.674], [4.65, 10.314, 9.174], [8.853, 0.77, 8.592], [3.881, 1.365, 2.545], [10.465, 2.13, 7.612], [0.111, 1.074, 5.916], [3.653, 1.087, 6.117], [9.946, 4.238, 0.214], [6.522, 3.084, 9.479], [3.83, 10.063, 11.462], [7.76, 8.849, 10.477], [10.146, 5.322, 2.986], [8.682, 8.061, 3.438], [6.469, 5.457, 5.297], [7.599, 9.29, 7.7]]}}, "run_times": ["melt and quenches on learned NEPs in LAMMPS, and an anneal on PET-MAD-S 1.6, 6 runs (97 to 102 atoms): 2,569 to 2,883 s each on 4 vCPUs (AMD EPYC).", "r²SCAN+rVV10 relaxation in VASP, 6 runs (97 to 102 atoms): 398 to 651 s each on 16 vCPUs (AMD EPYC, Intel Xeon).", "r²SCAN response to a field in VASP, 3 runs (97 to 102 atoms): 1,447 to 2,563 s each on 16 vCPUs (AMD EPYC).", "r²SCAN response to a field in VASP (again, by damped steps, as the Born charges had missed their sum rule), 2 runs (97 to 102 atoms): 5,334 to 6,887 s each on 16 vCPUs (AMD EPYC, Intel Xeon).", "r²SCAN+rVV10 force constants in VASP, 3 runs (97 to 102 atoms): 457 to 1,042 s each on 16 vCPUs (AMD EPYC, Intel Xeon).", "r²SCAN+rVV10 elastic constants in VASP, 6 runs (97 to 102 atoms): 678 to 1,372 s each on 16 vCPUs (AMD EPYC, Intel Xeon).", "HSE06 levels in VASP, 4 runs (97 to 102 atoms): 99 to 596 s each on 16 vCPUs (AMD EPYC, Intel Xeon).", "r²SCAN optical spectrum in VASP, 4 runs (97 to 102 atoms): 419 to 721 s each on 16 vCPUs (AMD EPYC).", "r²SCAN response to a field in VASP, with no result: 114 s on 16 vCPUs (AMD EPYC)."]}